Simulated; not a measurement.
{"formula": "Mg3Al2Si3O12", "space_group": "Ia-3d", "property": "the elastic constants, and the bulk, shear and Young's moduli", "method": {"name": "small strains, starting from the crystal as relaxed in optB86b-vdW", "program": "VASP 6.6.1", "run_in": "optB86b-vdW", "as_run": ["VASP strained the relaxed crystal, in optB86b-vdW."], "in_general": "The cell is strained slightly along each independent direction, its atoms are relaxed, and the elastic constants are read from the stresses, in the ground state's own method and magnetic order. The moduli are Hill's means for a dense polycrystal at 0 K. They say how a perfect crystal gives at first, and nothing of when it yields or breaks. Our DFT code, VASP or ABINIT gives the forces and stresses, and our own scripts fit the constants to them. Outside our DFT code they also relax the atoms, and they correct VASP's stress for its cutoff."}, "notes": ["VASP strained the relaxed crystal, in optB86b-vdW."], "structure": {"cell": {"a": 11.506}, "sites": [["Mg", "24c", 0.125, 0, 0.25], ["Al", "16a", 0, 0, 0], ["Si", "24d", 0.375, 0, 0.25], ["O", "96h", 0.0327, 0.5513, 0.3468]], "relaxed_in": "optB86b-vdW", "starting_structure": "a measured one from the Crystallography Open Database"}, "values": {"bulk_modulus_in_GPa": 165, "shear_modulus_in_GPa": 88, "Young's_modulus_in_GPa": 225}, "notes_on_the_results": {"notes": ["Elastic constants in GPa (atoms relaxed under strains of about 1%): C₁₁ = 285, C₁₂ = 105, C₄₄ = 87.5.", "A polycrystal, by Hill's mean: bulk modulus 165 GPa, shear modulus 88.3 GPa, Young's modulus 225 GPa, Poisson's ratio 0.27."]}, "run_times": {"this_calculation": ["The learned potential PET-OMat, finite-difference Hessian to precondition DFT's relaxation, 3 runs (80 atoms): 16 to 26 s each on 4 vCPUs (AMD EPYC), summing to 67 s.", "VASP, optB86b-vdW relaxation in a fixed cell for the elastic constants, 3 runs (80 atoms, 3×3×3 k-mesh): from 16 min (3 steps) to 27 min (4 steps) on 32 vCPUs (AMD EPYC), summing to 61 min.", "Together these used 32 vCPU-hours."]}}